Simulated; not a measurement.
{"formula": "C11H12N2O2", "space_group": "P2_1", "property": "relaxed structure and formation energy", "method": {"name": "r²SCAN+rVV10", "program": "dft", "known_error": "On molecular and organic crystals with hydrogen in our tests, none with a Hubbard U, it put 14 formation energies 0.1 eV per atom below their measured enthalpies, and made volumes 5% too small, on average. Its competing phases and elements may have used any of our builds. Put on one zero, their energies agreed within 0.13 meV per atom in nine of ten, but about one magnetic run in fifty ended in another state."}, "notes": ["The hull is built from a list of measured and predicted phases of these elements, in the same method. Most of those were relaxed by a learned potential and then loosely by DFT, which in a few left the potential's cell as it was.", "The formation energy leaves out zero-point energy, which matters with so much hydrogen, and in our tests those of compounds rich in N–H bonds lay 0.06 to 0.19 eV per atom below their measured enthalpies.", "The cohesive energy is relative to free atoms, and not to free molecules.", "An organic compound can lie far above the hull and still keep, since its bonds change only over high barriers.", "The groups are judged by their atoms' distances, and leave out bonds to metals.", "A label such as C1 counts that element's sites, in the structure's order.", "The formation energy is relative to graphite, H₂ molecules, O₂ molecules and N₂ molecules.", "Our list of phases has no other structure of this formula, so none was compared.", "In a crystal of molecules, the gap in r²SCAN+rVV10 was typically 35 to 45% narrower than by G₀W₀ in our tests."], "values": {"formation_energy_eV_per_atom": -0.227, "energy_above_hull_meV_per_atom": 146, "cohesive_energy_eV_per_atom": 4.97, "band_gap_eV": 3.86, "gap_is_direct": true, "least_direct_gap_eV": 3.86, "density_g_per_cm3": 1.43, "volume_Å3_per_atom": 8.79, "magnetic_order": "none", "covalent_groups_of_non_metals_per_formula_unit": {"C11H12N2O2": 1}, "dimensions_of_bonding": 0, "is_polar": true, "nearest_neighbours_Å": {"H–N": 1.02, "C–H": 1.08, "C–O": 1.23, "C–C": 1.39}, "neighbours": {"C1 and C5": "1 O at 1.23 Å, 1 N at 1.35 Å (O–C–N 125°) and 1 C at 1.51 to 1.53 Å", "C2": "1 H at 1.09 Å, 1 N at 1.44 Å and 2 C at 1.53 and 1.55 Å", "C3, C7, C8, C9 and C10": "1 H at 1.08 Å and 2 C at 1.39 to 1.40 Å (C–C–C 119 to 121°)", "C4 and C6": "2 H at 1.09 Å (107 to 109° apart) and 2 C at 1.51 to 1.55 Å (C–C–C 104°)", "C11": "2 C at 1.40 Å and 1 N at 1.40 Å", "H1, H2, H3, H4, H6, H7, H9, H10, H11 and H12": "1 C at 1.08 to 1.09 Å", "H5 and H8": "1 N at 1.02 to 1.03 Å, facing 1 O at 1.80 to 2.00 Å (N–H···O 155 to 175°)", "O1 and O2": "1 C at 1.23 Å", "N1 and N2": "1 H at 1.02 to 1.03 Å and 2 C at 1.35 to 1.44 Å (C–N–C 114 to 128°)"}, "lowest_mixture_of_other_formulas": [{"formula": "NH3·H2O", "space_group": "Pbca", "share_of_atoms": 0.518, "formation_energy_eV_per_atom": -0.675}, {"formula": "C", "share_of_atoms": 0.389}, {"formula": "CH4", "space_group": "I-43m", "share_of_atoms": 0.093, "formation_energy_eV_per_atom": -0.258, "structure_is_from": "the Materials Project"}], "energy_above_that_mixture_meV_per_atom": 146}, "structure": {"cell": {"a": 4.799, "b": 9.873, "c": 10.199, "beta": 100.95}, "sites": [["C", "2a", 0.0109, 0, 0.3337], ["C", "2a", 0.0215, 0.6333, 0.4801], ["C", "2a", 0.1866, 0.0546, 0.9735], ["C", "2a", 0.2152, 0.699, 0.6024], ["C", "2a", 0.2043, 0.5602, 0.3946], ["C", "2a", 0.2492, 0.5875, 0.7083], ["C", "2a", 0.2716, 0.1861, 0.9519], ["C", "2a", 0.279, 0.9491, 0.9023], ["C", "2a", 0.4451, 0.2116, 0.8603], ["C", "2a", 0.4554, 0.9725, 0.8112], ["C", "2a", 0.4618, 0.605, 0.2107], ["H", "2a", 0.0515, 0.0334, 0.045], ["H", "2a", 0.1154, 0.2085, 0.5788], ["H", "2a", 0.1013, 0.7855, 0.6329], ["H", "2a", 0.2016, 0.2707, 1.0052], ["H", "2a", 0.2088, 0.7364, 0.2926], ["H", "2a", 0.2627, 0.6241, 0.8104], ["H", "2a", 0.2163, 0.846, 0.9189], ["H", "2a", 0.3058, 0.9836, 0.5091], ["H", "2a", 0.415, 0.7346, 0.579], ["H", "2a", 0.4356, 0.5237, 0.7082], ["H", "2a", 0.4686, 0.3896, 0.2413], ["H", "2a", 0.5101, 0.3142, 0.8431], ["O", "2a", 0.0936, 0.9098, 0.2668], ["O", "2a", 0.2854, 0.4429, 0.4208], ["N", "2a", 0.1397, 0.0374, 0.4575], ["N", "2a", 0.283, 0.6387, 0.2999]], "relaxed_in": "r²SCAN+rVV10", "before_relaxation": {"source": "a measured one from the Crystallography Open Database", "space_group": "P2_1", "cell": {"a": 4.919, "b": 9.995, "c": 10.382, "beta": 99.05}, "sites": [["C", "2a", 0.017, 0, 0.3398], ["C", "2a", 0.0311, 0.6317, 0.4802], ["C", "2a", 0.1922, 0.0577, 0.9711], ["C", "2a", 0.2085, 0.6958, 0.5996], ["C", "2a", 0.2145, 0.5622, 0.3953], ["C", "2a", 0.2315, 0.5865, 0.7023], ["C", "2a", 0.2721, 0.1863, 0.9486], ["C", "2a", 0.2838, 0.9554, 0.9033], ["C", "2a", 0.4415, 0.211, 0.8572], ["C", "2a", 0.4553, 0.9776, 0.8122], ["C", "2a", 0.4662, 0.6068, 0.211], ["H", "2a", 0.0767, 0.041, 0.0321], ["H", "2a", 0.0871, 0.1986, 0.57], ["H", "2a", 0.1199, 0.7747, 0.6281], ["H", "2a", 0.2118, 0.257, 0.9951], ["H", "2a", 0.216, 0.7212, 0.2945], ["H", "2a", 0.2278, 0.624, 0.7882], ["H", "2a", 0.2297, 0.8684, 0.9185], ["H", "2a", 0.273, 0.9933, 0.5056], ["H", "2a", 0.3885, 0.7204, 0.5803], ["H", "2a", 0.4, 0.5357, 0.704], ["H", "2a", 0.4829, 0.4063, 0.233], ["H", "2a", 0.4934, 0.2983, 0.8416], ["O", "2a", 0.1033, 0.9117, 0.2752], ["O", "2a", 0.2953, 0.4481, 0.4191], ["N", "2a", 0.1299, 0.0364, 0.4602], ["N", "2a", 0.289, 0.6395, 0.3015]]}}, "measured": ["Measured at an unlisted temperature: a = 4.919 Å, b = 9.995 Å, c = 10.382 Å and β = 99.05° (Qin et al., Acta Crystallographica E, 2011; COD 2231857). The relaxed volume is 5.9% smaller. In the measured cell, the relaxed fractional coordinates put every atom but H within 0.11 Å of its measured place, and every H within 0.27 Å. A measured place of H is often rough, above all where it was found with X-rays, which hardly see H and put it too near the atom that it is bonded to."], "notes_on_the_results": {"notes": ["DFT reaches this structure both by itself and after a learned potential has taken the relaxation's first steps. No distortion of lower symmetry was looked for, except any that an order of spins or orbitals brings, so the crystal may be unstable against one.", "Its volume ends 6% smaller than in the measured structure from which it began. The calculation leaves out thermal and zero-point expansion.", "The strongest bonds, judged by their lengths, form separate C₁₁H₁₂O₂N₂ groups, and the shortest contact between those is H–O at 1.80 Å. Between atoms other than H it is O–N at 2.83 Å.", "No moments survive from a start with parallel spins.", "The band gap is direct, at the zone-boundary point k = (0.5, 0, 0). The conduction bands are as low at a point near k = (0.47, 0.06, 0.25), to within 0.01 eV. Here k is in the reciprocal axes of the conventional cell."]}, "run_times": {"relaxation_and_ground_state": ["The learned potential PET-MAD, first guess at the structure, which DFT may not use (54 atoms): 29 s on 4 vCPUs (AMD EPYC).", "r²SCAN+rVV10 single point, 2 runs (54 atoms, 20 k-points, spin-polarised): 13 s each on 16 vCPUs (AMD EPYC).", "r²SCAN+rVV10 relaxation, 3 runs (54 atoms): from 15 s (12 k-points, 11 steps) to 36 s (20 k-points, 12 steps) on 16 vCPUs, summing to 76 s.", "r²SCAN+rVV10 single point with band energies, 3 runs (54 atoms, 20 k-points): from 10 s (bands at 9 k-points) to 25 s (bands at 63 k-points) on 16 vCPUs (AMD EPYC), summing to 53 s.", "Together these used 43 vCPU-minutes."]}}